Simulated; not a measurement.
{"formula": "Mg5PaN5", "space_group": "C2/m", "property": "spin–orbit splittings at the band edges", "method": {"name": "r²SCAN with spin–orbit coupling", "program": "dft", "known_error": "In our tests on 11 semiconductors with no atom heavier than tellurium, r²SCAN's split-off energies were typically 5% under the measured ones (in Carrier and Wei, arXiv:cond-mat/0403409), while its gaps are usually too narrow, and its spin splittings have had only one test against measurement (Sakano et al., arXiv:1205.3005)."}, "notes": ["The bands, and so the gap, were made self-consistent with spin–orbit coupling, with no atom moved.", "The remaining notes are on the crystal's structure and ground state.", "Few compounds of Pa have been made, so a missing competing phase is likelier than usual.", "With spin–orbit coupling a gap in r²SCAN is usually too narrow, so it needn't be nearer the real one than the gap without."], "caution": "The crystal's structure or ground state is in some doubt; see the notes after the results.", "values": {"r²SCAN_gap_without_the_coupling_eV": 0.14, "r²SCAN_gap_with_the_coupling_eV": 0.0}, "structure": {"cell": {"a": 10.515, "b": 4.441, "c": 6.442, "beta": 109.41}, "sites": [["Mg", "2a", 0, 0, 0], ["Mg", "4i", 0.2999, 0, 0.1617], ["Mg", "4i", 0.315, 0, 0.6421], ["Pa", "2c", 0, 0, 0.5], ["N", "2d", 0, 0.5, 0.5], ["N", "4i", 0.1561, 0, 0.3185], ["N", "4i", 0.1679, 0, 0.8336]], "relaxed_in": "r²SCAN", "starting_structure": "a calculated one from the Alexandria database"}, "ground_state": {"method": "r²SCAN", "program": "dft", "energy_above_hull_meV_per_atom": 69, "magnetic_order": "none"}, "notes_on_the_results": {"notes": ["With the coupling any gap is under 0.05 eV in this functional, so there are no band edges to tell of.", "HSE06 with the coupling keeps a gap, of 0.50 eV.", "The remaining notes are on the crystal's structure and ground state.", "In r²SCAN, a gap as narrow as this crystal's is often half the real one, or less.", "Spin–orbit coupling takes the ground state's density of states at the Fermi level from 0.00 to 0.02 per eV per atom."]}, "run_times": {"this_property": ["r²SCAN+SOC single point with band energies (11 atoms, 120 k-points, with a search for the band edges over many further k-points): 32 s on 16 vCPUs (Intel Xeon)."]}}